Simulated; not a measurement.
{"formula": "Bi2FeO6", "space_group": "P4_2/mnm", "property": "phonon spectrum", "method": {"name": "harmonic phonons by finite displacements in r²SCAN+U", "program": "Our DFT code for the forces and phonopy 4.13 for the interpolation, with our own scripts for the force constants and sums", "known_error": "In our tests of r²SCAN, 11 of 136 crystals with a measured structure had an imaginary mode, and in 7 crystals whose lowest mode was at 20i to 73i cm⁻¹, VASP's lay within 9 cm⁻¹ of it."}, "notes": ["The force constants are from frozen waves at 6 distinct wavevectors, on a superlattice that is at least 9 Å across.", "The electrons are smeared by 0.15 eV, which weakens any anomaly that comes from the Fermi surface.", "The zone's boundary is listed only where a wave doubles the cell.", "r²SCAN can invent an imaginary mode in a magnetic metal: in our test it gave a stable ferromagnet (hcp Co) a large one, in two programs.", "The k-points can move a metal's low modes far: in our tests a denser mesh raised one by half in one metal, and made a large imaginary one real in another.", "The dispersion's lines are in the reciprocal axes of the conventional cell, and run from Γ up to the wave that doubles the primitive cell. A point with * is interpolated, which is least sure for the lowest branches, and can make a real mode imaginary. On a superlattice under 10 Å across, a low mode with * can be off by half or more, as one was in our test of HfVGe. A mode with * that lies below the lowest calculated one may be the interpolation's own error.", "A negative frequency is an imaginary one.", "The vibrations are calculated without spin–orbit coupling, which can shift them with such heavy atoms.", "The remaining notes are on the crystal's structure and ground state.", "r²SCAN+U can choose the wrong magnetic order, or give one to a crystal that really has none."], "caution": "Some of these results are doubtful; see the notes after them.", "values": {"has_imaginary_modes": true, "most_imaginary_frequency_cm-1": -258, "most_imaginary_at": "X", "highest_frequency_cm-1": 593, "optical_frequencies_at_gamma_cm-1": [-149, -89, 64, 64, 102, 102, 107, 111, 144, 144, 164, 184, 185, 185, 185, 186, 209, 209, 210, 210, 227, 227, 240, 240, 253, 264, 277, 289, 321, 328, 352, 378, 378, 380, 380, 428, 428, 428, 436, 452, 452, 456, 456, 474, 474, 493, 510, 523, 564, 577, 587], "frequencies_at_zone_boundary_cm-1": {"X": [-258, -258, 74, 74, 96, 96, 99, 99, 114, 114, 116, 116, 140, 140, 167, 167, 177, 177, 198, 198, 208, 208, 231, 231, 249, 249, 251, 251, 263, 263, 270, 270, 312, 312, 357, 357, 391, 391, 396, 396, 419, 419, 446, 446, 447, 447, 484, 484, 506, 506, 549, 549, 581, 581], "R": [-102, -102, 78, 78, 84, 84, 110, 110, 114, 114, 118, 118, 155, 155, 162, 162, 183, 183, 189, 189, 196, 196, 219, 219, 225, 225, 259, 259, 276, 276, 279, 279, 280, 280, 373, 373, 373, 373, 402, 402, 424, 424, 431, 431, 463, 463, 486, 486, 504, 504, 553, 553, 579, 579], "Z": [45, 45, 46, 46, 95, 95, 101, 101, 134, 134, 143, 143, 150, 150, 188, 188, 190, 190, 204, 204, 218, 218, 228, 228, 235, 235, 238, 238, 269, 269, 308, 308, 312, 312, 372, 372, 384, 384, 428, 428, 429, 429, 446, 446, 463, 463, 474, 474, 499, 499, 547, 547, 584, 584], "A": [52, 52, 63, 63, 95, 95, 108, 108, 144, 144, 150, 150, 158, 158, 184, 184, 188, 188, 195, 195, 206, 206, 212, 212, 226, 226, 273, 273, 278, 278, 308, 308, 318, 318, 379, 379, 379, 379, 395, 395, 439, 439, 445, 445, 466, 466, 482, 482, 483, 483, 521, 521, 583, 583], "M": [56, 56, 57, 57, 79, 79, 91, 91, 105, 105, 133, 133, 172, 172, 181, 181, 189, 189, 196, 196, 205, 205, 226, 226, 233, 233, 239, 239, 283, 283, 294, 294, 349, 349, 373, 373, 382, 382, 395, 395, 435, 435, 454, 454, 461, 461, 481, 481, 481, 481, 526, 526, 584, 584]}, "dispersion_cm-1": {"(ζ, 0, 0)": {"ζ = 0": [-149, -89, 0, 0, 0, 64, 64, 102, 102, 107, 111, 144, 144, 164, 184, 185, 185, 185, 186, 209, 209, 210, 210, 227, 227, 240, 240, 253, 264, 277, 289, 321, 328, 352, 378, 378, 380, 380, 428, 428, 428, 436, 452, 452, 456, 456, 474, 474, 493, 510, 523, 564, 577, 587], "ζ = 1/4*": [-225, -184, 47, 57, 67, 74, 81, 101, 103, 106, 128, 133, 133, 153, 157, 184, 187, 191, 205, 207, 213, 215, 225, 226, 227, 238, 238, 259, 266, 271, 277, 301, 318, 337, 357, 373, 382, 393, 399, 416, 422, 427, 447, 449, 452, 460, 468, 480, 503, 510, 532, 568, 572, 587], "ζ = 11/24*": [-260, -252, 72, 75, 92, 99, 99, 99, 114, 114, 115, 116, 137, 142, 162, 170, 178, 181, 194, 201, 206, 211, 230, 232, 245, 249, 251, 253, 262, 266, 269, 271, 310, 315, 354, 360, 391, 392, 393, 399, 419, 420, 445, 446, 446, 449, 482, 485, 506, 506, 546, 553, 580, 583], "ζ = 1/2": [-258, -258, 74, 74, 96, 96, 99, 99, 114, 114, 116, 116, 140, 140, 167, 167, 177, 177, 198, 198, 208, 208, 231, 231, 249, 249, 251, 251, 263, 263, 270, 270, 312, 312, 357, 357, 391, 391, 396, 396, 419, 419, 446, 446, 447, 447, 484, 484, 506, 506, 549, 549, 581, 581]}, "(ζ, ζ, 0)": {"ζ = 0": [-149, -89, 0, 0, 0, 64, 64, 102, 102, 107, 111, 144, 144, 164, 184, 185, 185, 185, 186, 209, 209, 210, 210, 227, 227, 240, 240, 253, 264, 277, 289, 321, 328, 352, 378, 378, 380, 380, 428, 428, 428, 436, 452, 452, 456, 456, 474, 474, 493, 510, 523, 564, 577, 587], "ζ = 5/24*": [-233, -143, 17, 52, 56, 88, 94, 101, 105, 110, 119, 135, 140, 142, 174, 183, 184, 195, 195, 204, 209, 213, 225, 228, 235, 248, 250, 253, 264, 272, 273, 289, 312, 340, 375, 378, 381, 388, 400, 408, 426, 427, 443, 447, 453, 457, 475, 476, 497, 510, 524, 567, 569, 592], "ζ = 1/4*": [-232, -139, 27, 55, 60, 90, 99, 102, 104, 113, 119, 138, 141, 144, 173, 184, 185, 189, 197, 202, 209, 212, 224, 230, 234, 249, 257, 259, 260, 266, 275, 283, 308, 345, 375, 380, 381, 382, 400, 402, 426, 427, 443, 445, 453, 458, 476, 476, 495, 510, 523, 566, 569, 593], "ζ = 1/2": [56, 56, 57, 57, 79, 79, 91, 91, 105, 105, 133, 133, 172, 172, 181, 181, 189, 189, 196, 196, 205, 205, 226, 226, 233, 233, 239, 239, 283, 283, 294, 294, 349, 349, 373, 373, 382, 382, 395, 395, 435, 435, 454, 454, 461, 461, 481, 481, 481, 481, 526, 526, 584, 584]}, "(0, 0, ζ)": {"ζ = 0": [-149, -89, 0, 0, 0, 64, 64, 102, 102, 107, 111, 144, 144, 164, 184, 185, 185, 185, 186, 209, 209, 210, 210, 227, 227, 240, 240, 253, 264, 277, 289, 321, 328, 352, 378, 378, 380, 380, 428, 428, 428, 436, 452, 452, 456, 456, 474, 474, 493, 510, 523, 564, 577, 587], "ζ = 1/4*": [24, 24, 53, 59, 59, 75, 77, 101, 101, 117, 126, 143, 143, 152, 158, 176, 186, 186, 205, 205, 212, 215, 215, 228, 228, 238, 238, 258, 262, 271, 300, 309, 319, 345, 374, 374, 383, 383, 427, 428, 428, 434, 448, 448, 460, 460, 474, 474, 494, 504, 534, 558, 580, 586], "ζ = 1/2": [45, 45, 46, 46, 95, 95, 101, 101, 134, 134, 143, 143, 150, 150, 188, 188, 190, 190, 204, 204, 218, 218, 228, 228, 235, 235, 238, 238, 269, 269, 308, 308, 312, 312, 372, 372, 384, 384, 428, 428, 429, 429, 446, 446, 463, 463, 474, 474, 499, 499, 547, 547, 584, 584]}}, "density_of_states": {"bin_width_cm-1": 40, "percent_of_modes": [1, 5, 9, 8, 8, 13, 9, 5, 2, 9, 7, 9, 5, 3, 4], "percent_imaginary": 2.9}, "mean_frequency_cm-1": null, "zero_point_energy_meV_per_atom": null, "vibrational_entropy_J_per_K_mol_atoms": null, "isochoric_heat_capacity_J_per_K_mol_atoms": null}, "structure": {"cell": {"a": 4.876, "c": 9.916}, "sites": [["Bi", "4e", 0, 0, 0.3335], ["Fe", "2a", 0, 0, 0], ["O", "4f", 0.2962, 0.2962, 0], ["O", "8j", 0.3122, 0.3122, 0.3415]], "relaxed_in": "r²SCAN+U (U = 2.5 eV on Fe)", "starting_structure": "a guess, made by putting other elements into another crystal's structure, and relaxing or resizing it with learned potentials"}, "ground_state": {"method": "r²SCAN+U", "program": "our DFT code", "energy_above_hull_meV_per_atom": 65, "magnetic_order": "ferromagnetic"}, "notes_on_the_results": {"notes": ["The imaginary modes weren't calculated again with more k-points, although too few can make one where the bands are steep.", "There are imaginary modes at 3 of the 6 wavevectors that were calculated. The lowest calculated mode is 258i cm⁻¹ at X. It has 95% of its kinetic energy on O. O moves furthest. So the crystal, as calculated, would distort at 0 K.", "The sums over the modes don't count as values, since they need every mode to be real. With every imaginary mode, which is 2.9% of all, taken as a real one of the same size, the sums over the zone give a mean frequency of 285 cm⁻¹, a zero-point energy of 53.0 meV per atom, and at 298 K an entropy of 23.7 and a heat capacity of 20.8 J/(K·mol of atoms). The lowest gap in the spectrum runs from 511 to 521 cm⁻¹.", "It's calculated as a metal, without LO–TO splitting, so if the real crystal has a gap, the top of each band of modes may be too low.", "The forces are those of its calculated ferromagnetic order at 0 K.", "The remaining notes are on the crystal's structure and ground state.", "The crystal comes out as a metal with its U, which suits insulators: a U favours moments, and an order of charges or orbitals that would open a gap can be missed."]}, "run_times": {"this_property": ["Our DFT code, r²SCAN+U single point, 42 runs (spin-polarised): from 24 s (18 atoms, 256 k-points) to 3.8 min (36 atoms, 128 k-points) on 16 vCPUs (AMD EPYC), summing to 98 min.", "phonopy, phonon spectrum and thermal properties from given force constants (18 atoms): 2 s on 4 vCPUs (AMD EPYC).", "phonopy, phonon density of states from given force constants (18 atoms): 2 s on 4 vCPUs (AMD EPYC).", "phonopy, phonon dispersion from given force constants (18 atoms): 2 s on 4 vCPUs (AMD EPYC).", "Together these used 26 vCPU-hours."]}}